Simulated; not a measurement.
{"formula": "ScMgNi10", "space_group": "Pmmm", "property": "Bader charges", "method": {"name": "r²SCAN, with Bader's analysis of the density", "program": "our DFT code", "known_error": "In our tests on over 100 crystals, our DFT code's and VASP's mean charges of an element differed by 0.01 e in the median, and by about 0.3 e at most, in perchlorates, where our DFT code's match a calculation with all the electrons."}, "notes": ["Sites are numbered by element in the order of the structure's list, and are given only where an element's atoms differ by 0.05 e or more.", "A Bader charge is not an oxidation state: in a salt it's usually smaller, and in an alloy it also counts how the atoms share the space.", "Our own script averages the atoms' charges, and gives any maximum of the density on a bond between two like atoms of a non-metal or metalloid to those atoms.", "Electrons between the atoms, as in an electride, count as an atom's unless the density has a maximum there.", "The remaining notes are on the crystal's structure and ground state.", "r²SCAN can give a metal moments that are too large, or that the real one lacks, and can choose the wrong order."], "values": {"mean_charges_e": {"Sc": 1.68, "Mg": 1.63, "Ni": -0.33}, "charges_of_unlike_sites_e": {"Ni1": -0.28, "Ni2": -0.29, "Ni3": -0.41, "Ni4": -0.39, "Ni5": -0.29}, "mean_basin_volumes_Å3": {"Sc": 10.7, "Mg": 5.9, "Ni": 13.3}}, "structure": {"cell": {"a": 3.924, "b": 4.695, "c": 8.115}, "sites": [["Sc", "1a", 0, 0, 0], ["Mg", "1g", 0, 0.5, 0.5], ["Ni", "1d", 0.5, 0, 0.5], ["Ni", "1f", 0.5, 0.5, 0], ["Ni", "2q", 0, 0, 0.3341], ["Ni", "2r", 0, 0.5, 0.1679], ["Ni", "4v", 0.5, 0.2493, 0.2491]], "relaxed_in": "r²SCAN", "starting_structure": "a calculated one from the Alexandria database"}, "ground_state": {"method": "r²SCAN", "program": "our DFT code", "energy_above_hull_meV_per_atom": 72, "magnetic_order": "ferromagnetic"}, "run_times": {"this_property": ["Our DFT code, r²SCAN single point with Bader charges (12 atoms, 600 k-points, spin-polarised): 37 s on 16 vCPUs (AMD EPYC)."]}}